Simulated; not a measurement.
{"formula": "Mg16Al12Sn", "space_group": "Cm", "property": "electric field gradients and quadrupole couplings", "method": {"name": "r²SCAN", "program": "dft", "known_error": "In our tests on 74 crystals, 83 quadrupole couplings of various elements lay typically 10% from the measured ones, and within 25% four times in five, though small ones can be far off."}, "notes": ["The gradients are for atoms at rest. Vzz is the tensor's principal value of largest size. A coupling is the size of eQVzz/h, for the isotope's tabulated quadrupole moment Q (Stone, IAEA, INDC(NDS)-0833, 2021). A site's number counts its element's sites in the structure's order.", "Spin–orbit coupling is left out, which can move the gradients at and beside Sn. In our tests it moved some heavy elements' by next to nothing, and Bi's in Bi₂Se₃ by over half."], "caution": "Some of these results are doubtful; see the notes after them.", "structure": {"cell": {"a": 10.486, "b": 14.643, "c": 9.073, "beta": 124.18}, "sites": [["Mg", "2a", 0, 0, 0], ["Mg", "2a", 0.0013, 0, 0.3434], ["Mg", "2a", 0.3137, 0, 0.0546], ["Mg", "2a", 0.3427, 0, 0.675], ["Mg", "4b", 0.0174, 0.3062, 0.6622], ["Mg", "4b", 0.0399, 0.3606, 0.3442], ["Mg", "4b", 0.201, 0.2014, 0.0262], ["Mg", "4b", 0.3306, 0.3235, 0.3533], ["Mg", "4b", 0.3484, 0.34, 0.7439], ["Mg", "4b", 0.4451, 0.1551, 0.9455], ["Al", "2a", 0.6364, 0, 0.1726], ["Al", "2a", 0.826, 0, 0.5266], ["Al", "4b", 0.0967, 0.0938, 0.7115], ["Al", "4b", 0.1841, 0.1855, 0.5263], ["Al", "4b", 0.2317, 0.4054, 0.9927], ["Al", "4b", 0.2684, 0.0921, 0.3335], ["Al", "4b", 0.497, 0.3149, 0.1568], ["Sn", "2a", 0.628, 0, 0.6537]], "relaxed_in": "r²SCAN", "starting_structure": "a calculated one from the Alexandria database"}, "values": {"sites": {"Mg1": {"Vzz_1e21_V_per_m2": -0.13, "asymmetry": 0.58, "isotope": "25Mg", "quadrupole_coupling_size_MHz": 0.603, "highest_NQR_line_MHz": 0.171}, "Mg2": {"Vzz_1e21_V_per_m2": -0.2, "asymmetry": 0.13, "isotope": "25Mg", "quadrupole_coupling_size_MHz": 0.978, "highest_NQR_line_MHz": 0.292}, "Mg3": {"Vzz_1e21_V_per_m2": 0.43, "asymmetry": 0.63, "isotope": "25Mg", "quadrupole_coupling_size_MHz": 2.07, "highest_NQR_line_MHz": 0.582}, "Mg4": {"Vzz_1e21_V_per_m2": 0.3, "asymmetry": 0.24, "isotope": "25Mg", "quadrupole_coupling_size_MHz": 1.42, "highest_NQR_line_MHz": 0.422}, "Mg5": {"Vzz_1e21_V_per_m2": -0.57, "asymmetry": 0.79, "isotope": "25Mg", "quadrupole_coupling_size_MHz": 2.74, "highest_NQR_line_MHz": 0.752}, "Mg6": {"Vzz_1e21_V_per_m2": 0.5, "asymmetry": 0.9, "isotope": "25Mg", "quadrupole_coupling_size_MHz": 2.42, "highest_NQR_line_MHz": 0.65}, "Mg7": {"Vzz_1e21_V_per_m2": -0.39, "asymmetry": 0.88, "isotope": "25Mg", "quadrupole_coupling_size_MHz": 1.87, "highest_NQR_line_MHz": 0.504}, "Mg8": {"Vzz_1e21_V_per_m2": 0.19, "asymmetry": 0.66, "isotope": "25Mg", "quadrupole_coupling_size_MHz": 0.891, "highest_NQR_line_MHz": 0.249}, "Mg9": {"Vzz_1e21_V_per_m2": -0.46, "asymmetry": 0.34, "isotope": "25Mg", "quadrupole_coupling_size_MHz": 2.24, "highest_NQR_line_MHz": 0.656}, "Mg10": {"Vzz_1e21_V_per_m2": 0.47, "asymmetry": 0.85, "isotope": "25Mg", "quadrupole_coupling_size_MHz": 2.25, "highest_NQR_line_MHz": 0.611}, "Al1": {"Vzz_1e21_V_per_m2": -0.25, "asymmetry": 0.34, "Vzz_axis": "at 71° to its shortest bond (to Al)", "isotope": "27Al", "quadrupole_coupling_size_MHz": 0.901, "highest_NQR_line_MHz": 0.265}, "Al2": {"Vzz_1e21_V_per_m2": 0.96, "asymmetry": 0.2, "Vzz_axis": "towards a neighbouring Sn", "isotope": "27Al", "quadrupole_coupling_size_MHz": 3.42, "highest_NQR_line_MHz": 1.02}, "Al3": {"Vzz_1e21_V_per_m2": -0.21, "asymmetry": 0.8, "Vzz_axis": "towards a neighbouring Mg", "isotope": "27Al", "quadrupole_coupling_size_MHz": 0.746, "highest_NQR_line_MHz": 0.204}, "Al4": {"Vzz_1e21_V_per_m2": -0.42, "asymmetry": 0.92, "Vzz_axis": "at 60° to its shortest bond (to Al)", "isotope": "27Al", "quadrupole_coupling_size_MHz": 1.48, "highest_NQR_line_MHz": 0.395}, "Al5": {"Vzz_1e21_V_per_m2": 1.09, "asymmetry": 0.25, "Vzz_axis": "towards a neighbouring Sn", "isotope": "27Al", "quadrupole_coupling_size_MHz": 3.85, "highest_NQR_line_MHz": 1.14}, "Al6": {"Vzz_1e21_V_per_m2": 0.65, "asymmetry": 0.83, "Vzz_axis": "at 80° to its shortest bond (to Al)", "isotope": "27Al", "quadrupole_coupling_size_MHz": 2.29, "highest_NQR_line_MHz": 0.624}, "Al7": {"Vzz_1e21_V_per_m2": 0.38, "asymmetry": 0.99, "isotope": "27Al", "quadrupole_coupling_size_MHz": 1.35, "highest_NQR_line_MHz": 0.359}, "Sn": {"Vzz_1e21_V_per_m2": 6.02, "asymmetry": 0.38}}}, "ground_state": {"method": "r²SCAN", "program": "dft", "energy_above_hull_meV_per_atom": 32, "magnetic_order": "none"}, "notes_on_the_results": {"notes": ["At Al1, a coarser mesh of k-points changes the gradient by 18%.", "At Al2, a coarser mesh of k-points changes the gradient by 6%.", "At Al3, a coarser mesh of k-points changes the gradient by 23%.", "At Al4, a coarser mesh of k-points changes the gradient by 11%.", "At Al6, a coarser mesh of k-points changes the gradient by 5%.", "At Al7, a coarser mesh of k-points changes the gradient by 13%.", "By Löwdin's projections, Al2's p orbital along the axis of Vzz holds 0.86 electrons, and the two across it 0.96 each on average; Al5's p orbital along the axis of Vzz holds 0.88 electrons, and the two across it 0.98 each on average; Al6's p orbital along the axis of Vzz holds 0.92 electrons, and the two across it 1.01 each on average. These counts move charge from anions to cations, so they compare only between sites with like neighbours, and to about 0.03 electron. In our tests an imbalance of under 0.2 electron followed the gradient poorly.", "At Mg1, Mg2, Mg3, Mg4, Mg5, Mg6, Mg7, Mg8, Mg9, Mg10 and Sn, a coarser mesh of k-points may change the gradient by up to a quarter, or by 0.04 × 10²¹ V/m² where it is small.", "Where the asymmetry is near 1, Vzz's sign and axis say little.", "The remaining notes are on the crystal's structure and ground state.", "Learned potentials relaxed some other structures of this formula and put them higher, and DFT didn't calculate them, so one may still be lower."]}, "run_times": {"this_property": ["r²SCAN single point with electric field gradients, 2 runs (29 atoms): 27 s (96 k-points) and 39 s (180 k-points) on 16 vCPUs.", "r²SCAN single point (29 atoms, 180 k-points): 56 s on 16 vCPUs (AMD EPYC).", "Together these used 33 vCPU-minutes."]}}